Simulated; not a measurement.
{"formula": "Ca8CuGa2", "space_group": "C2/m", "property": "orbital make-up of the electronic states", "method": {"name": "r²SCAN, with Löwdin's projections of the states", "program": "our DFT code", "known_error": "In our tests on 61 crystals, our DFT code and VASP agreed within 0.05 eV on a centre and 1 point on a share nine times in ten, but another choice of orbitals often changes a share by 10 to 60% of itself, and typically moves a centre by 0.1 eV, or by 0.3 for an early metal's d and 0.7 for a metal's p."}, "notes": ["Our DFT code projects the states on free atoms' orbitals, made orthogonal by Löwdin's method, and our own script averages over energy, so counts and shares are approximate.", "A shell's centre is the mean energy of the middle 80% of its filled states, over all its element's atoms, and its marks are the means around their 10% and 90% points. Its count includes its share of the bonds, so a formally empty shell has one too.", "Energies are from the Fermi level, and states are counted down to −12 eV, or −17 for Ga 4s and Ga 4p. A shell may have gaps between its marks, so its centre is a mean and needn't be a level. Weight in a distant band can pull a mark far out, and the centre too.", "Densities of states are of both spins, and are converged to about 5%, except beside narrow peaks and in dips. Those at the Fermi level are averaged over about 0.1 eV, so beside a steep edge they take in its tail.", "The rest of the states lies in shells that aren't named, such as most elements' outer s, or in no orbital, as between the atoms. Most metals' empty p shells aren't projected on, so their neighbours' counts and shares take in part of that weight.", "The empty d shell of Ca is projected on for the shares, and not for the counts.", "The d shell of Ca is wide enough to take in part of the neighbours' states, so its weight at the Fermi level can be too high."], "values": {"filled_shells": {"Cu 3d": {"electrons_per_atom": 9.9, "centre_eV": -2.64, "lower_mark_eV": -2.7, "upper_mark_eV": -2.6}, "Ga 4s": {"electrons_per_atom": 1.7, "centre_eV": -5.68, "lower_mark_eV": -6.2, "upper_mark_eV": -3.0}, "Ga 4p": {"electrons_per_atom": 3.8, "centre_eV": -1.07, "lower_mark_eV": -2.2, "upper_mark_eV": -0.2}}, "states_at_the_fermi_level_per_eV_per_atom": 0.63, "mean_states_per_eV_per_atom_in_ranges_from_the_fermi_level": {"−1.5 to 0 eV": 0.67, "−0.3 to 0 eV": 0.83, "0 to 0.3 eV": 0.45, "0 to 1.5 eV": 0.75}, "shares_at_the_fermi_level_percent": {"Ca 3d": 56, "Ga 4p": 19, "Cu 3d": 1, "the rest": 25}, "states_at_the_fermi_level_per_eV_per_atom_of_its_element": {"Ca 3d": 0.48, "Cu 3d": 0.039, "Ga 4s": 0.01, "Ga 4p": 0.65}}, "structure": {"cell": {"a": 18.745, "b": 5.201, "c": 7.254, "beta": 108.02}, "sites": [["Ca", "4i", 0.0963, 0, 0.4429], ["Ca", "4i", 0.1652, 0, 0.9604], ["Ca", "4i", 0.2936, 0, 0.6893], ["Ca", "4i", 0.4688, 0, 0.2057], ["Cu", "2a", 0, 0, 0], ["Ga", "4i", 0.3171, 0, 0.2925]], "relaxed_in": "r²SCAN", "starting_structure": "a calculated one from the Alexandria database"}, "ground_state": {"method": "r²SCAN", "program": "our DFT code", "energy_above_hull_meV_per_atom": 42, "magnetic_order": "none"}, "notes_on_the_results": {"notes": ["Within 1.5 eV of the Fermi level the density of states, per eV and atom and averaged over about 0.1 eV, is highest (1.45) at the upper end of that range. Within 1.5 eV of the Fermi level it is lowest (0.35) at the lower end of that range."]}, "run_times": {"this_property": ["Our DFT code, r²SCAN single point with density of states, 2 runs (11 atoms, 245 k-points, 1,690-point k-mesh for the density of states): 74 to 75 s each on 16 vCPUs (AMD EPYC).", "Of these, the runs added for the analysis of the shells (methods run: r²SCAN) used 20 vCPU-minutes.", "Of these, the runs added for the analysis of the Fermi level (methods run: r²SCAN) used 20 vCPU-minutes.", "A calculation may also rest on runs that weren't added for it."]}}